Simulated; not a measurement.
{"material": "amorphous Zr₉₀Ba₁₀ oxynitride with 40% N", "nominal_atomic_percent": {"Ba": 3.87, "N": 24.52, "O": 36.77, "Zr": 34.84}, "how_its_cells_were_made": "The learned potential PET-MAD-S 1.6 cooled 6 melts of about 98 atoms (starting temperature 3900 to 4500 K) at 86 to 260 K/ps, with its pressure corrected to DFT's, to 45% of their starting temperature, and then to 300 K in a few ps. VASP, in r²SCAN+rVV10 without spin, then relaxed each glass's atoms and volume at 0 K. Springs kept the hot anions from pairing. So fast a quench leaves more disorder than a real glass has, and the composition may really crystallise or unmix.", "cell": "Number 6 of 6. One cell's values scatter about the glass's.", "atoms_in_the_cell": {"Ba": 4, "N": 24, "O": 36, "Zr": 34}, "structure": {"method": "A learned potential's quench, last relaxed in r²SCAN+rVV10 by our DFT code.", "cubic_cell_side_angstrom": 11.065, "positions_angstrom": {"Ba": [[8.47, 10.01, 4.69], [0.83, 5.13, 8.6], [6.61, 8.71, 1.74], [7.47, 10.37, 9.08]], "N": [[9.37, 9.32, 0.35], [11.01, 3.69, 2.51], [10.82, 3.01, 10.71], [6.94, 6.48, 9.45], [1.13, 8.35, 0.71], [8.28, 6.55, 0.9], [2.55, 3.63, 2.1], [7.97, 3.74, 0.63], [2.28, 9.57, 4.28], [4.91, 6.17, 0.85], [7.26, 3.45, 8.5], [4.07, 6.68, 4.95], [4.08, 1.05, 4.67], [4.12, 8.34, 9.77], [4.17, 8.95, 6.73], [0.9, 1.73, 5.14], [2.75, 5.81, 10.28], [2.61, 2.41, 10.7], [5.64, 6.32, 7.18], [9.21, 1.52, 8.15], [1.64, 8.36, 7.87], [9.85, 8.73, 8.97], [8.2, 1.1, 0.02], [2.96, 3.79, 4.85]], "O": [[1.14, 7.02, 4.74], [6.14, 3.99, 5.96], [6.21, 1.17, 7.16], [9.87, 7.87, 6.03], [10.84, 10.43, 5.75], [9.35, 5.74, 8.32], [3.68, 8.37, 2.28], [8.9, 5.01, 3.35], [5.23, 0.98, 9.85], [7.77, 6.35, 5.6], [5.08, 2.28, 1.46], [5.49, 9.66, 4.29], [10.97, 9.47, 2.88], [10.98, 4.67, 4.99], [8.62, 3.96, 5.81], [5.31, 4.35, 3.3], [6.3, 6.87, 3.63], [8.91, 7.88, 3.34], [3.04, 6.02, 7.4], [0.17, 0.39, 0.16], [2.43, 10.78, 10.15], [2.47, 6.25, 2.41], [10.52, 6.14, 10.92], [3.87, 3.28, 7.47], [1.16, 2.4, 7.78], [7.74, 2.8, 3.44], [10.62, 1.15, 2.71], [0.49, 10.88, 8.38], [7.78, 0.16, 2.46], [6.77, 9.48, 6.56], [4.85, 10.6, 1.43], [3.49, 0.44, 7.36], [11.0, 6.38, 2.69], [5.08, 4.23, 9.95], [2.48, 0.8, 2.31], [9.21, 1.45, 5.42]], "Zr": [[5.07, 10.76, 6.13], [9.96, 7.8, 1.61], [9.73, 4.78, 1.23], [7.12, 4.77, 4.28], [3.86, 0.75, 0.21], [10.8, 1.13, 6.83], [7.85, 2.32, 6.78], [8.85, 2.63, 9.95], [4.25, 4.92, 6.16], [3.9, 10.39, 3.24], [4.65, 6.48, 9.04], [9.45, 0.05, 1.3], [2.71, 2.05, 6.13], [0.27, 9.57, 10.35], [7.5, 5.37, 7.5], [3.11, 9.65, 8.43], [9.84, 3.09, 4.21], [1.42, 4.83, 3.53], [7.11, 2.02, 1.66], [3.05, 7.53, 0.32], [5.33, 2.6, 8.66], [10.88, 8.99, 7.28], [6.73, 5.41, 0.14], [2.64, 7.67, 6.07], [1.59, 8.11, 2.97], [8.99, 7.02, 9.82], [9.88, 6.53, 4.59], [3.49, 4.29, 0.24], [5.88, 7.72, 5.67], [0.81, 11.04, 4.0], [1.08, 1.56, 9.63], [4.51, 6.24, 2.93], [0.99, 2.29, 1.46], [3.94, 2.72, 3.29]]}}, "density": {"method": "The volume that VASP's r²SCAN+rVV10 gave after the learned potential's quench.", "known_error": "It was 4% from the measured density (root mean square) in 45 oxide glasses and dense films.", "g_per_cm3": 5.59}, "thermal_conductivity": {"method": "Calculated by the harmonic theory of Allen and Feldman, in r²SCAN+rVV10 without spin, by our plane-wave PAW DFT code. That relaxed the cell's atoms again at its volume, to 0.003 eV/Å, and found its force constants by perturbation theory, at 500 eV and Γ. They were interpolated to 4×4×4 wavevectors, with the long-ranged forces of the Born charges. A mode's diffusivity sums its couplings to the others by the heat flux, and we gave that sum's delta function a Gaussian's standard deviation of 1.1 meV, which is four spacings of the lower half of the modes. The modes have Bose–Einstein statistics, and the structure is frozen at every temperature. Anharmonicity, the long free paths of sound waves, any electrons' heat and a film's interfaces are left out.", "known_error": "It usually reads low, and it failed its check on films. For about 55 bulk oxide glasses at room temperature, it gave a median 0.8 of the measured value, and 0.65 to 1.1 for eight in ten. About a quarter of those were measured as diffusivities, which we multiplied by our own heat capacities. For 19 oxide and nitride films the median was 0.8 too, but that range was 0.5 to 1.6, and it predicted the changes between one laboratory's films no better than assuming none. In–Zn and In–Ga–Zn oxides read 0.45 to 0.75, and no oxide of Hf or Zr could be checked. Other temperatures are nearly unchecked, and the cold values can be much lower still, as Si₃N₄'s was at 100 K.", "at_300_k_w_per_m_k": 0.895, "along_x_y_and_z_at_300_k_w_per_m_k": [0.856, 0.922, 0.906], "by_temperature_w_per_m_k": {"100 K": 0.456, "150 K": 0.628, "200 K": 0.75, "250 K": 0.835, "300 K": 0.895, "400 K": 0.968, "500 K": 1.01, "600 K": 1.03}}, "dielectric_response": {"method": "Perturbation theory in r²SCAN+rVV10 by our DFT code, on a shifted 2×2×2 mesh, with the ions' part from the harmonic modes at Γ. One soft mode can dominate that part in a cell.", "known_error": "These weren't themselves checked against measurements. In 356 oxide cells both constants were a median 2% above those of a method in VASP, whose static constant erred by about 25% against measured oxides. That one was 1.6 to 1.8 times too high for five of nine films with much La or Zr, and only 0.4 to 0.6 of the four highest measured constants, those of Nb₂O₅, SrTa₂O₆, LaLuO₃ and a bismuth borate.", "electronic_dielectric_constant": 5.86, "static_dielectric_constant": 30.3, "mean_born_charges_e": {"Ba": 2.98, "N": -3.34, "O": -2.7, "Zr": 4.86}}, "notes_on_the_results": {"remarks": ["1 of the 6 melts showed Bragg peaks at first, and ended amorphous only when cooled again, faster."]}, "run_times": ["r²SCAN+rVV10 relaxation, perturbation theory with a field and Allen–Feldman sums in our DFT code (98 atoms): 601 s on 16 vCPUs (AMD EPYC)."]}